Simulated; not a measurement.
{"formula": "W18O49", "space_group": "P2/m", "property": "relaxed structure and ground state", "method": {"name": "rVV10", "program": "VASP 6.6.1", "in_general": "The crystal is relaxed with density functional theory in VASP, a plane-wave PAW code, using rVV10, a nonlocal van der Waals functional, with spin. DFT starts from a learned potential's guess (PET-MAD or PET-OMat) where that lies near the starting structure, and from the starting structure too where the guess goes far. A few collinear magnetic orders are tried wherever a moment survives, and the relaxation keeps the starting symmetry unless such an order lowers it. All this is at 0 K, for perfectly ordered crystals, without zero-point energy, spin–orbit coupling or a Hubbard U. VASP gives the energies, forces and stresses, and our own optimiser moves the atoms and the cell, with the stress corrected for the finite cutoff.", "caveats": ["This is the oxide that is also written WO₂.₇₂."]}, "values": {"volume_Å3_per_atom": 13.68, "density_g_per_cm3": 7.42, "formation_energy_eV_per_atom": -2.317, "band_gap_eV": 0.0, "magnetic_order": "none"}, "structure": {"cell": {"a": 14.223, "b": 3.834, "c": 17.95, "beta": 110.55}, "sites": [["W", "2m", 0.0243, 0, 0.776], ["W", "2m", 0.0712, 0, 0.5728], ["W", "2m", 0.1244, 0, 0.0862], ["W", "2m", 0.2, 0, 0.4137], ["W", "2m", 0.2464, 0, 0.7558], ["W", "2m", 0.2848, 0, 0.9527], ["W", "2m", 0.3521, 0, 0.2786], ["W", "2m", 0.3685, 0, 0.6272], ["W", "2m", 0.4947, 0, 0.8583], ["O", "1a", 0, 0, 0], ["O", "2m", 0.0346, 0, 0.1488], ["O", "2m", 0.0841, 0, 0.4628], ["O", "2m", 0.0922, 0, 0.3122], ["O", "2m", 0.0972, 0, 0.6936], ["O", "2m", 0.1751, 0, 0.8411], ["O", "2m", 0.2067, 0, 0.016], ["O", "2m", 0.2335, 0, 0.1878], ["O", "2m", 0.2251, 0, 0.6357], ["O", "2m", 0.291, 0, 0.3582], ["O", "2m", 0.3047, 0, 0.5174], ["O", "2m", 0.3553, 0, 0.8688], ["O", "2m", 0.3829, 0, 0.7447], ["O", "2m", 0.417, 0, 0.1937], ["O", "2m", 0.4131, 0, 0.0349], ["O", "2m", 0.4946, 0, 0.3529], ["O", "2n", 0.0324, 0.5, 0.777], ["O", "2n", 0.0733, 0.5, 0.5758], ["O", "2n", 0.1274, 0.5, 0.0863], ["O", "2n", 0.1964, 0.5, 0.4168], ["O", "2n", 0.2462, 0.5, 0.7568], ["O", "2n", 0.2845, 0.5, 0.9485], ["O", "2n", 0.3565, 0.5, 0.2804], ["O", "2n", 0.3658, 0.5, 0.6298], ["O", "2n", 0.4875, 0.5, 0.8605]], "relaxed_in": "rVV10", "starting_structure": "a calculated one from the Materials Project", "before_relaxation": {"space_group": "P2/m", "cell": {"a": 14.199, "b": 3.859, "c": 18.287, "beta": 109.71}, "sites": [["W", "2m", 0.0254, 0, 0.7766], ["W", "2m", 0.083, 0, 0.5834], ["W", "2m", 0.1252, 0, 0.0849], ["W", "2m", 0.1921, 0, 0.4176], ["W", "2m", 0.2537, 0, 0.7605], ["W", "2m", 0.2865, 0, 0.9506], ["W", "2m", 0.3449, 0, 0.2797], ["W", "2m", 0.3725, 0, 0.6277], ["W", "2m", 0.4998, 0, 0.8568], ["O", "1a", 0, 0, 0], ["O", "2m", 0.0289, 0, 0.146], ["O", "2m", 0.0738, 0, 0.4687], ["O", "2m", 0.0862, 0, 0.312], ["O", "2m", 0.105, 0, 0.6998], ["O", "2m", 0.1756, 0, 0.8413], ["O", "2m", 0.2067, 0, 0.0231], ["O", "2m", 0.2267, 0, 0.1898], ["O", "2m", 0.2336, 0, 0.6398], ["O", "2m", 0.2896, 0, 0.3589], ["O", "2m", 0.3081, 0, 0.5215], ["O", "2m", 0.3619, 0, 0.8711], ["O", "2m", 0.3891, 0, 0.7455], ["O", "2m", 0.4115, 0, 0.1961], ["O", "2m", 0.4145, 0, 0.0414], ["O", "2m", 0.4882, 0, 0.3512], ["O", "2n", 0.0338, 0.5, 0.7772], ["O", "2n", 0.0812, 0.5, 0.5835], ["O", "2n", 0.1251, 0.5, 0.0878], ["O", "2n", 0.1899, 0.5, 0.4208], ["O", "2n", 0.2527, 0.5, 0.7606], ["O", "2n", 0.2853, 0.5, 0.9495], ["O", "2n", 0.3498, 0.5, 0.2793], ["O", "2n", 0.3721, 0.5, 0.6322], ["O", "2n", 0.4906, 0.5, 0.8563]]}}, "measured": ["Measured at an unlisted temperature: a = 14.028 Å, b = 3.783 Å, c = 17.704 Å and β = 110.59° (Lamire et al., Revue de Chimie Minerale 24, 369, 1987; COD 1001678). The relaxed volume is 4.2% larger. In the measured cell, the relaxed fractional coordinates put every atom within 0.06 Å of its measured place."], "notes_on_the_results": {"notes": ["Relaxed W₁₈O₄₉: space group P2/m, 67 atoms in the primitive cell, 13.68 Å³ per atom, 7.42 g/cm³", "Neighbours: W1, W3, W4, W6, W7, W8 and W9 have 6 O at 1.81 to 2.13 Å [WO₆ octahedron, uneven bonds, angles 70 to 107°]. W2 has 6 O at 1.92 to 2.08 Å and 1 W at 2.69 Å [WO₆ octahedron, angles 70 to 99°]. W5 has 7 O at 1.92 to 2.11 Å [WO₇ pentagonal bipyramid]. O1, O2, O4, O7, O8, O10, O11, O15, O17, O18, O19, O20, O21, O22, O23, O24 and O25 have 2 W at 1.82 to 2.00 Å (156 to 180° apart). O3, O5, O6 and O12 have 3 W at 2.02 to 2.13 Å. O9 has 3 W (1 at 2.07, 1 at 2.08 and 1 at 2.10 Å). O13 has 3 W (1 at 2.02, 1 at 2.05 and 1 at 2.10 Å). O14 has 2 W at 1.81 and 2.04 Å (165° apart). O16 has 2 W at 1.85 and 2.00 Å (152° apart).", "DFT ends in this structure both from the starting structure and from a learned potential's guess.", "Formation energy: −2.317 eV per atom, from bcc W (space group Im-3m) and O₂ molecules.", "Magnetism: no moments. No lower state came from starting with parallel or opposed spins. A doubled cell would be over our limit of 80 atoms, and so spins that are one cell apart couldn't be opposed, as in W–W pairs at 3.83 Å. Moments that survive only when those are opposed would have been missed.", "Band gap (rVV10): none, so it is a metal. Its Fermi level lies about 1.0 eV above a gap of about 0.7 eV, with 10 electrons between them for every 67 atoms. The density of states at the Fermi level, averaged over about 0.1 eV, is 0.20 per eV per atom."]}, "run_times": {"this_calculation": ["The learned potential PET-MAD, first guess at the structure, which DFT may not use (67 atoms): 29 s on 4 vCPUs (Intel Xeon).", "VASP, rVV10 single point, 10 runs (67 atoms): from 7.6 min (21 k-points, light settings) to 40 min (64 k-points) on 32 vCPUs, summing to 2.9 h.", "The learned potential PET-OMat, finite-difference Hessian to precondition DFT's relaxation, 3 runs (67 atoms): 29 to 59 s each on 4 vCPUs, summing to 2.0 min.", "VASP, rVV10 relaxation, 3 runs (67 atoms): from 64 min (12 k-points, 8 steps) to 4.8 h (64 k-points, 7 steps) on 32 vCPUs (Intel Xeon), summing to 9.3 h.", "VASP, rVV10 single point with band energies (67 atoms, 60 k-points, bands at 75 k-points): 1.8 h on 32 vCPUs (Intel Xeon).", "Together these used 446 vCPU-hours."]}}